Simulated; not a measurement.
{"property": "binding of a point defect to a dislocation", "host": "BP", "host_structure": "zinc-blende", "dislocation": "30° Shockley partial", "burgers_vector": "1/6⟨112⟩, 1.85 Å long", "line": "⟨110⟩", "glide_plane": "{111}", "core": "B core", "form": "glide set, with its core atoms paired along the line", "defect": "Ga in place of P", "series": ["Substitutes for P, and its vacancy, at the 30° Shockley partial (B core) in BP, by defect", "Ga in place of P at the dislocations of BP, by dislocation"], "definition": "The defect's energy in the perfect crystal less that at its best place found at the core, each over the same cell without it, so that a positive value means attraction. The defect is defined by the atoms added and removed, and may take any shape. The main value has the Fermi level at the middle of each method's own gap, and on each side the charge that HSE06 makes stable there, among those found. The cores' own bands keep their filling.", "cell": "A periodic cell of 576 atoms, 12.8 Å long along the line, has two straight dislocations of opposite sign, joined by a ribbon of intrinsic stacking fault. Each lies 15 Å from the nearest other, and the cell was strained to cancel its mean stress, except along the line. The two cores are chemically unlike, and can carry opposite charges, which shifts each one's electrostatic potential. One dislocation takes the defect.", "method": "Plane-wave PAW DFT in our DFT code, at 0 K, with no vibrations or spin–orbit coupling. Every run has a cutoff of 330 eV (the middle of its fade, and below the program's default for many elements) and Gaussian smearing of 0.01 eV. r²SCAN relaxed the structures, at its own lattice. The values in HSE06 and a dielectric-dependent r²SCAN hybrid (11.4% exact exchange, which is 1/ε∞ in r²SCAN) are single points on those. Each supercell's energy follows our DFT code's search for lower electronic states, magnetic ones included. The reference is a perfect supercell of 576 atoms with the same length along the line. Forces are under 0.02 eV/Å, at the k-point (¼, ¼, ¼). Charged cells have Kumagai and Oba's correction, with r²SCAN's static permittivity (a mean of 8.8), and the two cells are aligned by the potential at the atoms farthest from the cores. A charge counts only where our own test finds its carriers bound to the defect, and not spread through the cell or along a core. A carrier that only a hybrid's own relaxation would trap is missed.", "search": "At the core the learned potential PET-MAD made 68 relaxations, from unlike sites and from random leaps. At each charge of the main search another learned potential relaxed 48 starts. DFT relaxed 27 structures: the lowest of those and some sites picked for their strain or bonding, and at other charges its own lowest and some with a bond opened. The perfect crystal was searched likewise, with 8 in DFT.", "known_errors": "This kind of calculation missed its small check against measurements. In Si, r²SCAN binds neutral O 44% and neutral B 90% more strongly than measured, and neutral Au 53% more weakly, though measurements average over sites. A weaker check of sites, mostly against images of nitride alloys, passed with 9 of 10: in eight cases in GaN, AlN and diamond (four from one experiment) r²SCAN puts the solute on the observed side of the core, as its size alone would, and in GaN it picks the dislocation that gathers more Al, but not the one that gathers more Mg. Binding energies in other hosts, and the charge levels, are unchecked. In 15 repeats, a cell with 1.8 times the atoms changed r²SCAN's binding by 0.025 eV (3%) on average, and by up to 0.08 eV (20%) for a charged dopant in GaAs. In 5, a longer line changed it by 0.016 eV (1%) on average. In 29 random cases, two searches from different seeds, one twice as wide and neither with exchanges of atoms, gave main values within 0.05 eV in 25. For a vacancy and an interstitial in SiC they differed by 0.6 and 0.7 eV (19 and 66%). In 6 cases the energy at some charge differed by over 0.1 eV, so the other charges and the levels are less sure. On 67 bindings in 14 semiconductors, r²SCAN in VASP differed by 0.024 eV (2%) on average, and at most by 0.18 eV (43%), for Cu in InP. That leaves out five in which VASP ended in another spin state, and those in which it gave no value. In 58 tests of r²SCAN, PBEsol and RPBE on small cells, these settings gave forces within 0.5% of those at 600 eV with the default cores.", "charge": {"at_the_core": 0, "in_the_perfect_crystal": -1}, "binding_energy_eV": {"r²SCAN": 0.88, "HSE06": 0.96, "dielectric-dependent r²SCAN hybrid": 0.87}, "by_charge": {"+2": {"r²SCAN at the core": "4 B at 2.09–2.22 Å, 0.0 μB, but not stable while the clean core is neutral, so the core itself may hold these carriers", "r²SCAN in the perfect crystal": "4 B at 2.04–2.16 Å, 0.0 μB, and metastable, as freeing carriers to a band gains 0.26 eV"}, "+1": {"r²SCAN at the core": "4 B at 2.10–2.22 Å, 1.0 μB", "r²SCAN in the perfect crystal": "4 B at 2.10–2.13 Å, 3.0 μB", "binding_eV": {"r²SCAN": 1.24, "HSE06": 1.42}}, "0": {"r²SCAN at the core": "4 B at 2.07–2.22 Å, 0.0 μB", "r²SCAN in the perfect crystal": "4 B at 2.05–2.18 Å, 2.0 μB", "binding_eV": {"r²SCAN": 1.19, "HSE06": 1.31}}, "−1": {"r²SCAN at the core": "4 B at 2.08–2.18 Å, 1.0 μB", "r²SCAN in the perfect crystal": "4 B at 2.05–2.23 Å, 1.0 μB"}, "−2": {"r²SCAN at the core": "4 B at 2.05–2.15 Å, 0.0 μB, but not stable while the clean core is neutral, so the core itself may hold these carriers", "r²SCAN in the perfect crystal": "4 B at 2.07 Å, 0.0 μB"}}, "charge_levels": {"about": "Transitions between the charges that count, in eV above the perfect crystal's valence edge, so with no shallow, hydrogen-like ones. HSE06 has only the charges that r²SCAN makes stable in or near its gap, at the core or in the crystal. The core's are given only within the window in which the clean core stays neutral, as judged by the clean array's bands and by opening a bond to trap two carriers.", "r²SCAN": {"crystal's_gap": 1.42, "in_the_perfect_crystal": {"+1/0": 0.01, "0/−1": 0.4, "−1/−2": 1.0}, "window": [0.15, 1.15], "at_the_core": {"0/−1": 1.02}, "binding_eV_with_the_Fermi_level_at_the_window's_ends": [1.19]}, "HSE06": {"crystal's_gap": 1.96, "in_the_perfect_crystal": {"+1/0": 0.13, "0/−1": 0.63, "−1/−2": 1.3}, "window": [0.16, 1.69], "at_the_core": {"+1/0": 0.24, "0/−1": 1.35}, "binding_eV_with_the_Fermi_level_at_the_window's_ends": [1.39, 0.2]}}, "by_place": {"about": "r²SCAN's binding at each unlike place that it relaxed, with the charge 0 there and in the perfect crystal.", "columns": ["x from the core's middle (Å)", "y", "the clean site's volume (% over the crystal's)", "nearest atoms", "binding (eV)"], "rows": [[1.7, -0.2, 11.2, "4 B at 2.07–2.22 Å, with 0 μB, for 2 in the crystal", 1.19], [-1.5, -0.2, 10.8, "4 B at 2.07–2.22 Å, with 0 μB, for 2 in the crystal", 1.09], [-0.3, -2.8, 7.2, "4 B at 2.09–2.26 Å, with 0 μB, for 2 in the crystal", 0.72], [-0.3, -2.8, 5.3, "4 B at 2.10–2.27 Å, with 0 μB, for 2 in the crystal", 0.68], [-1.6, -0.3, -0.5, "4 B at 2.04–2.22 Å, with 0 μB, for 2 in the crystal", 0.27], [6.5, 7.6, 0.0, "4 B at 2.03–2.16 Å", 0.04, "between the dislocations"], [-0.8, 5.2, -3.7, "4 B at 2.02–2.35 Å, with 0 μB, for 2 in the crystal", -0.06]]}, "structures_in_r²SCAN": {"about": "Of the main states. Atoms are given in Å from the guest, with z along the line, and at the core y normal to {111}. The crystal's nearest neighbours are 1.96 Å apart. A Löwdin charge depends on its basis, and suits only a comparison of the two places.", "clean_core": {"period_ang": 6.42, "in_6.42_ang_of_line": {"rings_of_3_4_5_or_7_atoms": {"5": 3}, "atoms_without_their_four_usual_neighbours": {"B bonded to 1 B and 3 P": 2}}, "shortest_and_longest_bonds_ang": {"B–P": [1.9, 2.07], "B–B": [1.89, 1.89]}, "least_and_greatest_bond_angle_deg": [88, 128]}, "at_the_core": {"ang_from_the_core's_middle": 1.7, "side": "level with its middle", "clean_site's_Voronoi_volume_percent_over_the_crystal's": 11.2, "clean_site's_neighbours": {"B": 4}, "nearest_atoms": "4 B at 2.07–2.22 Å", "ang_off_its_site": 0.12, "host_atoms_that_moved_over_0.3_bonds": 0, "moment_added_to_the_cell_muB": 0.0, "atoms": ["Ga 0.00 0.00 0.00", "B 1.08 0.71 -1.62", "B -0.24 -2.03 -0.37", "B -1.62 0.88 1.22", "B 1.06 0.81 1.77", "P 0.76 -2.58 1.29", "P -1.56 2.70 0.46", "P 2.81 0.03 1.53", "P 1.14 2.66 -1.41", "P 0.15 0.03 -3.23", "P 0.10 0.07 3.25", "P 2.85 0.02 -1.66", "P -3.25 0.03 0.72", "P 0.77 -2.64 -1.90", "B 0.26 3.36 0.25", "P -2.10 -2.59 -0.59", "B -0.14 -1.90 2.91", "P 1.15 2.73 1.84", "B -1.59 0.89 3.01"]}, "in_the_perfect_crystal": {"nearest_atoms": "4 B at 2.05–2.23 Å", "ang_off_its_site": 0.1, "host_atoms_that_moved_over_0.3_bonds": 0, "Lowdin_charge_e": 0.27, "moment_added_to_the_cell_muB": 1.0, "guest's_Hirshfeld_moment_muB": 0.16, "charge_correction_eV": 0.1, "atoms": ["Ga 0.00 0.00 0.00", "B -0.06 -2.05 -0.10", "B 1.91 0.74 -0.10", "B -1.05 0.74 1.60", "B -1.05 0.74 -1.82", "P -0.07 0.05 3.12", "P 2.74 0.05 1.51", "P 0.87 -2.60 1.51", "P 0.88 -2.61 -1.68", "P 2.76 0.05 -1.68", "P -1.89 -2.61 -0.08", "P 1.83 2.65 -0.08", "P -0.99 2.65 1.55", "P -2.83 0.05 1.55", "P -0.04 0.03 -3.28", "P -2.83 0.03 -1.67", "P -0.97 2.66 -1.67"]}}, "run_times": ["r²SCAN relaxation of the host alone in the dipole's cell, with a search for lower electronic states, in our DFT code (576 atoms): 23 s on one H100.", "a search of a defect's sites and shapes, with the learned potential PET-MAD, 2 runs (576 atoms): 216 to 389 s each on 16 vCPUs (AMD EPYC).", "r²SCAN relaxation of the defect in the dipole's cell, with a search for lower electronic states, in our DFT code, 27 runs (576 atoms): 23 to 144 s each on one H100.", "relaxations with a learned potential, and not DFT, 10 runs (576 atoms): 3 to 9 s each on one shared H100.", "HSE06 single point of the defect in the dipole's cell, with a search for lower electronic states, in our DFT code, 5 runs (576 atoms): 35 to 122 s each on one H100.", "HSE06 single point of the host alone in the dipole's cell, with a search for lower electronic states, in our DFT code (576 atoms): 33 s on one H100.", "r²SCAN relaxation of carriers that the clean core traps, in the dipole's cell, with a search for lower electronic states, in our DFT code, 2 runs (576 atoms): 23 to 29 s each on one H100.", "dielectric-dependent r²SCAN hybrid single point of the defect in the dipole's cell, with a search for lower electronic states, in our DFT code (576 atoms): 50 s on one H100.", "dielectric-dependent r²SCAN hybrid single point of the host alone in the dipole's cell, with a search for lower electronic states, in our DFT code (576 atoms): 44 s on one H100.", "r²SCAN relaxation of the host alone in the perfect supercell, with a search for lower electronic states, in our DFT code (576 atoms): 20 s on one H100.", "r²SCAN relaxation of the defect in the perfect supercell, with a search for lower electronic states, in our DFT code, 8 runs (576 atoms): 20 to 151 s each on one H100.", "HSE06 single point of the defect in the perfect supercell, with a search for lower electronic states, in our DFT code, 5 runs (576 atoms): 34 to 268 s each on one H100.", "HSE06 single point of the host alone in the perfect supercell, with a search for lower electronic states, in our DFT code (576 atoms): 32 s on one H100.", "dielectric-dependent r²SCAN hybrid single point of the defect in the perfect supercell, with a search for lower electronic states, in our DFT code (576 atoms): 41 s on one H100.", "dielectric-dependent r²SCAN hybrid single point of the host alone in the perfect supercell, with a search for lower electronic states, in our DFT code (576 atoms): 41 s on one H100."]}